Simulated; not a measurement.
{"formula": "GdAu3Al7", "space_group": "R-3c", "property": "relaxed structure and formation energy", "method": {"name": "r²SCAN", "program": "our DFT code", "known_error": "On alloys and other crystals with few anions or none in our tests, it missed measured formation enthalpies by 0.05 eV per atom and volumes by 1.5% on average. Its competing phases and elements may have used one too. Put on one zero, their energies agreed within 0.13 meV per atom in nine of ten, but about one magnetic run in fifty ended in another state."}, "notes": ["A learned potential took the relaxation's first steps, and DFT finished it. No distortion of lower symmetry was looked for, except any that an order of spins or orbitals brings, so the crystal may be unstable against one.", "The values with spin–orbit coupling rest on a further run, with no atom moved and the spins started along c. All the others leave it out. In our tests on six compounds, our DFT code and VASP differed by 0.01 eV per atom on average in the coupling's effect on the formation energy.", "The hull is built from a list of measured and predicted phases of these elements, in the same method. Most of those were relaxed by a learned potential and then loosely by DFT, which in a few left the potential's cell as it was.", "In our tests the cohesive energies of 22 transition metals missed by 0.4 eV per atom on average, and a compound carries its elements' errors in proportion.", "The states at the Fermi level are averaged over about 0.1 eV.", "A label such as Al1 counts that element's sites, in the structure's order.", "The formation energy is relative to ferromagnetic hcp Gd, fcc Au and fcc Al.", "Our list of phases has no other structure of this formula, so none was compared.", "r²SCAN can choose the wrong magnetic order in a metal."], "caution": "Some of these results are doubtful; see the notes after them.", "values": {"formation_energy_eV_per_atom": -0.554, "energy_above_hull_meV_per_atom": 2, "cohesive_energy_eV_per_atom": 4.14, "band_gap_eV": 0.0, "states_at_fermi_level_per_eV_per_atom": 0.18, "unenhanced_sommerfeld_coefficient_mJ_per_K2_per_mol_of_atoms": 0.43, "density_g_per_cm3": 7.88, "volume_Å3_per_atom": 17.94, "magnetic_order": "antiferromagnetic", "kind_of_order_is_decided_in_this_method": false, "net_moment_μB_per_formula_unit": 0.0, "formation_energy_with_spin_orbit_eV_per_atom": -0.588, "band_gap_with_spin_orbit_eV": 0.0, "states_at_fermi_level_with_spin_orbit_per_eV_per_atom": 0.18, "dimensions_of_bonding": 3, "is_polar": false, "nearest_neighbours_Å": {"Au–Al": 2.58, "Gd–Au": 3.24}, "neighbours": {"Gd": "6 Au at 3.24 Å and 12 Al (6 at 3.30 and 6 at 3.37 Å)", "Au": "7 Al at 2.58 to 2.66 Å and 2 Gd at 3.24 Å", "Al1": "3 Au at 2.61 Å and 6 Al at 2.87 Å", "Al2": "3 Au (1 at 2.58, 1 at 2.60 and 1 at 2.66 Å), 5 Al (2 at 2.80, 1 at 2.87 and 2 at 2.88 Å) and 2 Gd at 3.30 and 3.37 Å"}, "lowest_mixture_of_other_formulas": [{"formula": "AuAl2", "space_group": "Fm-3m", "share_of_atoms": 0.545, "formation_energy_eV_per_atom": -0.483, "structure_is_from": "the Materials Project"}, {"formula": "GdAuAl3", "space_group": "I4mm", "share_of_atoms": 0.455, "formation_energy_eV_per_atom": -0.645, "structure_is_by_analogy": true}], "energy_above_that_mixture_meV_per_atom": 2}, "measured": ["Measured at an unlisted temperature: a = 8.038 Å and c = 20.947 Å (Latturner et al., Journal of Solid State Chemistry 170, 48, 2003; COD 1534408). The relaxed volume is 1.0% larger. In the measured cell, the relaxed fractional coordinates put every atom within 0.02 Å of its measured place.", "Measured: volume 17.76 Å³/atom (diffraction)."], "structure": {"cell": {"a": 8.07, "c": 20.997}, "sites": [["Gd", "6b", 0, 0, 0], ["Au", "18e", 0.3238, 0, 0.25], ["Al", "6a", 0, 0, 0.25], ["Al", "36f", 0.0102, 0.2049, 0.137]], "relaxed_in": "r²SCAN", "before_relaxation": {"source": "a measured one from the Crystallography Open Database", "space_group": "R-3c", "cell": {"a": 8.038, "c": 20.947}, "sites": [["Gd", "6b", 0, 0, 0], ["Au", "18e", 0.3242, 0, 0.25], ["Al", "6a", 0, 0, 0.25], ["Al", "36f", 0.0106, 0.2072, 0.1368]]}}, "notes_on_the_results": {"notes": ["The relaxed crystal is itself among the listed phases, one from the Materials Project, and the Materials Project or the COD lists a sample in its space group.", "The magnetic order is undecided, since the lowest states are too close to rank with confidence."]}, "run_times": {"relaxation_and_ground_state": ["The learned potential PET-OMat, first guess at the structure, which DFT may not use (22 atoms): 8 s on 4 vCPUs (AMD EPYC).", "Our DFT code, r²SCAN single point (22 atoms, 3×3×3 k-mesh, spin-polarised): 23 s on 4 vCPUs (AMD EPYC).", "Our DFT code, r²SCAN single point, 9 runs (spin-polarised): from 10 s (22 atoms, 5×5×5 k-mesh, light settings) to 2.0 min (44 atoms, 108 k-points) on 16 vCPUs (AMD EPYC), summing to 6.8 min.", "Our DFT code, r²SCAN relaxation (22 atoms, 100 k-points, spin-polarised, 5 steps): 21 s on 16 vCPUs (AMD EPYC).", "Our DFT code, r²SCAN single point with band energies (44 atoms, 108 k-points, bands at 120 k-points, spin-polarised): 3.4 min on 16 vCPUs (AMD EPYC).", "Our DFT code, r²SCAN single point with density of states (44 atoms, 24 k-points, 192-point k-mesh for the density of states, spin-polarised): 87 s on 16 vCPUs (AMD EPYC).", "Our DFT code, r²SCAN+SOC single point with density of states, with its SCF unconverged (44 atoms, 24 k-points, 192-point k-mesh for the density of states): 55 min on 16 vCPUs (AMD EPYC).", "Our DFT code, r²SCAN+SOC single point with density of states (44 atoms, 24 k-points, 192-point k-mesh for the density of states): 40 min on 32 vCPUs (AMD EPYC).", "Together these used 39 vCPU-hours."]}}